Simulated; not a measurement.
{"layers_of": "CH3O", "formula": "CH3O", "series": "Only the coverage changes.", "face": "Rh(111)", "about": "Part of a network of reactions for the thermal atomic layer deposition of Rh on itself. The slab was cut from the crystal at rev-vdW-DF2's lattice (a = 3.811 Å), and is 6.6 Å thick, with its lowest 50% of atoms held. In rev-vdW-DF2's tests of this slab with Cl, CO and an adatom, a finer k-mesh than the energies' moved an energy of adsorption by up to 0.01 eV (0.6%), a wider cell (where the site was the same) by 0.04 eV (2.1%), and more held layers by 0.06 eV (3.0%), where the percentages are of those energies' mean size. The clean slab has no moment in rev-vdW-DF2, but r²SCAN+rVV10 has a magnetic state that is 3 meV an atom lower, which isn't used.", "method": "Plane-wave PAW DFT in our DFT code. rev-vdW-DF2 made the structures and vibrations, from starts that learned potentials proposed, and r²SCAN+rVV10, optB88-vdW and RPBE are single points on those structures. optB88-vdW is close kin to rev-vdW-DF2, so their agreement shows little. RPBE has no dispersion, so it binds large fragments too weakly, to the slab and to each other. A star marks what is adsorbed. Energies are electronic, with no zero-point energy unless they say so. PET-MAD ran with D3 dispersion. The slab is Rh64, with its lowest 32 atoms held, in a cell of 1.01 nm² by 25 Å, with a dipole correction. Its k-mesh is 2×2 shifted for structures and 3×3 shifted for energies, which are extrapolated from a Gaussian smearing of 0.2 eV. Each energy had a search for lower electronic states. rev-vdW-DF2's also tested for a magnet, and the other methods have spin only where it found one. Each layer is the lowest that was found with every copy whole and touching the slab, and with no atom of the slab over about 1.8 Å from its site. It has to repeat with the cell, so an order that doesn't fit is missed. Copies may not come within bonding distance, of about 1.25 single bonds, except by metal, Si or B atoms, or as bare P. Nothing here tests a layer against breaking up, or against a compound of the film.", "known_errors": ["Against 9 binding energies of H, O and small molecules on Ru, Rh and Ir, derived from measurements, the mean absolute error was 0.33 eV (29% of the mean size) in rev-vdW-DF2, 0.49 (43%) in r²SCAN+rVV10, 0.33 (29%) in optB88-vdW and 0.29 (25%) in RPBE. In rev-vdW-DF2, all of them were too strong. RPBE's error is mostly that of NH₃ and two alkanes, which it binds too weakly or not at all. In rev-vdW-DF2, 7 differences between them of over 0.2 eV (0.61 on average) were 25% off, and 100% had the right sign. So rev-vdW-DF2 missed our pass mark (0.2 eV and 25%, with differences under 50% off and 85% right in sign). Trends between faces are barely tested. No measured case had a halogen, a precursor or a large ligand, or was on Mo or a compound.", "Against the 7 densest layers seen in vacuum on Ru and Rh, the mean absolute error was 0.10 of a layer (17% of the mean size) in rev-vdW-DF2, 0.14 (23%) in r²SCAN+rVV10, 0.10 (17%) in optB88-vdW and 0.08 (14%) in RPBE. Ours end where one more molecule binds by under 30 kT, partly at assumed temperatures, and Cl's and Br's were 56% and 31% too dense in rev-vdW-DF2, though slow sticking may limit the measured ones. Against 2 measured falls of binding with coverage on Ru, the mean absolute error was 0.18 eV (41% of the mean size) in rev-vdW-DF2, 0.15 (34%) in r²SCAN+rVV10, 0.18 (40%) in optB88-vdW and 0.07 (16%) in RPBE. So rev-vdW-DF2 met our pass mark (20% in the layers, and 0.2 eV and 50% in the falls). No measured case was of a large ligand, or on Mo or a compound.", "For 42 random fragments and faces, a search twice as long from another seed differed by 0.010 eV a copy on average over 216 counts (4% of their mean change with coverage), and 0.24 at worst, where no atom of the slab had moved by over 0.8 Å. Where one had, it was 0.037 eV a copy on average over 69 counts (11% of their mean change with coverage), and 0.23 at worst.", "In 54 random cases with no spin in the narrower cells, VASP's r²SCAN+rVV10 gave the changes in a copy's mean energy with coverage within 0.011 eV of this program's on average (2.4% of their mean size), and 0.05 eV at worst."], "search": "At each count the learned potential PET-MAD began 64 to 96 relaxations, of ordered and random arrangements and of changes to the lowest. Another learned potential also ranked the lowest, with short anneals. DFT relaxed up to 5 of each count, and a lower one may exist.", "reaction": "CH4(g) + H2O(g) → CH3O* + 1.5 H2(g)", "how_to_read": "A further copy's energy is the mean for those added since the row before. Structures have z from the clean slab's highest atom, and leave out H. Distances between copies leave out H. Only the last listed copy vibrates, with everything else still, and it needn't be a typical one.", "clean_face_in_rev-vdW-DF2": {"sides_Å": [[10.78, 0.0], [-5.39, 9.34]], "repeats_of_its_smallest_cell": 16, "work_function_eV": 5.43, "highest_atoms_Å": "Rh -0.01 0.00 -2.17; Rh -1.35 2.34 -2.17; Rh -2.70 4.67 -2.17; Rh -4.05 7.00 -2.17; Rh 2.69 0.00 -2.17; Rh 1.34 2.34 -2.17; Rh -0.01 4.67 -2.17; Rh -1.35 7.01 -2.17; Rh 5.38 0.00 -2.17; Rh 4.04 2.34 -2.17; Rh 2.69 4.67 -2.17; Rh 1.34 7.01 -2.17; Rh 8.08 0.00 -2.17; Rh 6.73 2.34 -2.17; Rh 5.38 4.67 -2.17; Rh 4.04 7.01 -2.17; Rh -0.01 1.56 0.00; Rh -1.35 3.89 0.00; Rh -2.70 6.23 0.00; Rh -4.05 8.56 0.00; Rh 2.69 1.56 0.00; Rh 1.34 3.89 0.00; Rh -0.01 6.23 0.00; Rh -1.36 8.56 0.00; Rh 5.38 1.56 0.00; Rh 4.04 3.89 0.00; Rh 2.69 6.23 0.00; Rh 1.34 8.56 0.00; Rh 8.08 1.56 0.00; Rh 6.73 3.89 0.00; Rh 5.38 6.23 0.00; Rh 4.03 8.56 0.00"}, "layers": [{"copies": 1, "per_nm²": 1.0, "each_further_copy_eV": {"rev-vdW-DF2": 0.84, "r²SCAN+rVV10": 0.79, "optB88-vdW": 0.76, "RPBE": 1.68, "range": "0.92 eV, 90% of their mean size (0.08 eV without RPBE)", "signs": "agree"}, "in_rev-vdW-DF2": {"copies_by_their_bonds": {"O to 3 Rh": 1}, "bonds_to_the_slab_Å": {"O–Rh": "2.13 to 2.14"}, "mean_bader_charge_e": -0.4, "work_function_eV": 4.82, "largest_move_of_a_slab_atom_Å": 0.06, "the_last_copy's_wavenumbers_cm-1": "85 90 153 287 307 313 972 1118 1120 1399 1424 1425 2927 3012 3013", "structure_Å": "C -0.02 7.79 2.89; O -0.01 7.79 1.45"}}, {"copies": 3, "per_nm²": 3.0, "each_further_copy_eV": {"rev-vdW-DF2": 0.89, "r²SCAN+rVV10": 0.83, "optB88-vdW": 0.8, "RPBE": 1.73, "range": "0.93 eV, 88% of their mean size (0.09 eV without RPBE)", "signs": "agree"}, "mean_of_all_copies_eV": {"rev-vdW-DF2": 0.88, "r²SCAN+rVV10": 0.82, "optB88-vdW": 0.79, "RPBE": 1.71}, "in_rev-vdW-DF2": {"copies_by_their_bonds": {"O to 3 Rh": 3}, "bonds_to_the_slab_Å": {"O–Rh": "2.12 to 2.15"}, "to_the_nearest_other_copy_Å": "5.35", "mean_bader_charge_e": -0.44, "work_function_eV": 3.93, "largest_move_of_a_slab_atom_Å": 0.1, "the_last_copy's_wavenumbers_cm-1": "78 80 147 282 308 313 994 1118 1120 1394 1422 1424 2909 2986 2988", "structure_Å": "C 8.06 3.13 2.90; O 8.07 3.12 1.47; C 2.70 3.14 2.90; O 2.69 3.12 1.47; C 5.38 7.76 2.90; O 5.38 7.78 1.47"}}, {"copies": 4, "per_nm²": 4.0, "each_further_copy_eV": {"rev-vdW-DF2": 0.93, "r²SCAN+rVV10": 0.86, "optB88-vdW": 0.83, "RPBE": 1.76, "range": "0.93 eV, 85% of their mean size (0.10 eV without RPBE)", "signs": "agree"}, "mean_of_all_copies_eV": {"rev-vdW-DF2": 0.89, "r²SCAN+rVV10": 0.83, "optB88-vdW": 0.8, "RPBE": 1.72}, "in_rev-vdW-DF2": {"copies_by_their_bonds": {"O to 3 Rh": 4}, "bonds_to_the_slab_Å": {"O–Rh": "2.13 to 2.14"}, "to_the_nearest_other_copy_Å": "5.38 to 5.39", "mean_bader_charge_e": -0.45, "work_function_eV": 3.59, "largest_move_of_a_slab_atom_Å": 0.1, "the_last_copy's_wavenumbers_cm-1": "76 86 147 281 310 315 999 1120 1121 1394 1421 1423 2899 2976 2976", "structure_Å": "C -0.01 7.79 2.90; O -0.01 7.79 1.48; C 8.08 3.12 2.90; O 8.08 3.12 1.48; C 2.68 3.12 2.90; O 2.69 3.12 1.48; C 5.38 7.79 2.90; O 5.38 7.79 1.48"}}, {"copies": 5, "per_nm²": 5.0, "each_further_copy_eV": {"rev-vdW-DF2": 1.31, "r²SCAN+rVV10": 1.31, "optB88-vdW": 1.19, "RPBE": 2.27, "range": "1.08 eV, 71% of their mean size (0.12 eV without RPBE)", "signs": "agree"}, "mean_of_all_copies_eV": {"rev-vdW-DF2": 0.97, "r²SCAN+rVV10": 0.92, "optB88-vdW": 0.88, "RPBE": 1.83}, "in_rev-vdW-DF2": {"copies_by_their_bonds": {"O to 3 Rh": 4, "O to 1 Rh": 1}, "bonds_to_the_slab_Å": {"O–Rh": "1.99 to 2.24"}, "to_the_nearest_other_copy_Å": "3.06 to 3.87", "mean_bader_charge_e": -0.45, "work_function_eV": 3.74, "largest_move_of_a_slab_atom_Å": 0.11, "the_last_copy_is_bonded": "O to 3 Rh", "the_last_copy's_wavenumbers_cm-1": "85 114 191 263 305 320 987 1119 1119 1390 1419 1431 2904 2976 2995", "structure_Å": "C 2.40 7.52 2.90; O 2.61 7.72 1.50; C -0.56 0.69 2.88; O 0.14 1.61 2.09; C 2.71 3.16 2.89; O 2.70 3.15 1.46; C -2.72 7.90 2.91; O -2.71 7.81 1.49; C 8.09 3.43 2.89; O 8.07 3.20 1.49"}}, {"copies": 6, "per_nm²": 6.0, "each_further_copy_eV": {"rev-vdW-DF2": 1.17, "r²SCAN+rVV10": 1.16, "optB88-vdW": 1.03, "RPBE": 2.16, "range": "1.13 eV, 82% of their mean size (0.14 eV without RPBE)", "signs": "agree"}, "mean_of_all_copies_eV": {"rev-vdW-DF2": 1.01, "r²SCAN+rVV10": 0.96, "optB88-vdW": 0.9, "RPBE": 1.89}, "in_rev-vdW-DF2": {"copies_by_their_bonds": {"O to 3 Rh": 4, "O to 1 Rh": 2}, "bonds_to_the_slab_Å": {"O–Rh": "1.99 to 2.26"}, "to_the_nearest_other_copy_Å": "2.99 to 3.38", "mean_bader_charge_e": -0.44, "work_function_eV": 3.84, "largest_move_of_a_slab_atom_Å": 0.1, "the_last_copy_is_bonded": "O to 3 Rh", "the_last_copy's_wavenumbers_cm-1": "96 134 190 244 300 330 978 1111 1115 1390 1422 1426 2903 2971 2991", "structure_Å": "C 2.65 7.59 2.90; O 2.69 7.76 1.48; C -0.46 0.77 2.90; O 0.19 1.69 2.06; C 2.71 3.28 2.89; O 2.71 3.17 1.47; C -2.64 8.15 2.89; O -2.70 7.88 1.49; C -0.62 5.31 2.86; O 0.09 6.23 2.08; C 7.61 3.06 2.89; O 7.95 3.09 1.51"}}, {"copies": 7, "per_nm²": 7.0, "each_further_copy_eV": {"rev-vdW-DF2": 1.16, "r²SCAN+rVV10": 1.15, "optB88-vdW": 1.02, "RPBE": 2.2, "range": "1.18 eV, 85% of their mean size (0.14 eV without RPBE)", "signs": "agree"}, "mean_of_all_copies_eV": {"rev-vdW-DF2": 1.03, "r²SCAN+rVV10": 0.99, "optB88-vdW": 0.92, "RPBE": 1.93}, "in_rev-vdW-DF2": {"copies_by_their_bonds": {"O to 3 Rh": 4, "O to 1 Rh": 3}, "bonds_to_the_slab_Å": {"O–Rh": "1.98 to 2.25"}, "to_the_nearest_other_copy_Å": "2.98 to 3.38", "mean_bader_charge_e": -0.44, "work_function_eV": 3.94, "largest_move_of_a_slab_atom_Å": 0.11, "the_last_copy_is_bonded": "O to 1 Rh", "the_last_copy's_wavenumbers_cm-1": "96 112 160 216 247 427 1022 1113 1124 1393 1403 1439 2831 2884 2904", "structure_Å": "C -0.43 5.17 2.85; O 0.21 6.14 2.07; C 5.89 5.51 2.91; O 5.20 6.38 2.06; C 2.65 7.94 2.88; O 2.67 7.85 1.45; C -2.28 8.02 2.89; O -2.62 7.84 1.51; C 2.73 3.55 2.89; O 2.70 3.22 1.50; C 7.84 2.71 2.88; O 7.99 3.03 1.50; C -4.89 10.11 2.89; O -5.62 10.96 2.05"}}, {"copies": 8, "per_nm²": 7.9, "each_further_copy_eV": {"rev-vdW-DF2": 1.28, "r²SCAN+rVV10": 1.23, "optB88-vdW": 1.15, "RPBE": 2.45, "range": "1.30 eV, 85% of their mean size (0.13 eV without RPBE)", "signs": "agree"}, "mean_of_all_copies_eV": {"rev-vdW-DF2": 1.06, "r²SCAN+rVV10": 1.02, "optB88-vdW": 0.95, "RPBE": 2.0}, "in_rev-vdW-DF2": {"copies_by_their_bonds": {"O to 3 Rh": 4, "O to 1 Rh": 4}, "bonds_to_the_slab_Å": {"O–Rh": "1.98 to 2.17"}, "to_the_nearest_other_copy_Å": "2.95", "mean_bader_charge_e": -0.43, "work_function_eV": 3.99, "largest_move_of_a_slab_atom_Å": 0.08, "the_last_copy_is_bonded": "O to 1 Rh", "the_last_copy's_wavenumbers_cm-1": "101 130 173 242 277 431 1025 1115 1131 1392 1403 1447 2830 2884 2920", "structure_Å": "C 2.83 3.16 2.91; O 2.71 3.14 1.48; C 8.23 3.18 2.91; O 8.10 3.15 1.48; C 2.83 7.84 2.91; O 2.71 7.81 1.48; C -2.55 7.84 2.91; O -2.68 7.81 1.48; C 0.47 0.68 2.86; O -0.20 1.62 2.05; C 5.86 5.36 2.86; O 5.19 6.29 2.05; C 5.87 0.70 2.86; O 5.20 1.63 2.05; C 0.47 5.36 2.86; O -0.19 6.29 2.05"}}, {"copies": 9, "per_nm²": 8.9, "each_further_copy_eV": {"rev-vdW-DF2": 2.28, "r²SCAN+rVV10": 2.26, "optB88-vdW": 2.13, "RPBE": 3.54, "range": "1.41 eV, 55% of their mean size (0.15 eV without RPBE)", "signs": "agree"}, "mean_of_all_copies_eV": {"rev-vdW-DF2": 1.2, "r²SCAN+rVV10": 1.16, "optB88-vdW": 1.08, "RPBE": 2.17}, "in_rev-vdW-DF2": {"copies_by_their_bonds": {"O to 2 Rh": 5, "O to 1 Rh": 3, "O to 3 Rh": 1}, "bonds_to_the_slab_Å": {"O–Rh": "1.97 to 2.32"}, "to_the_nearest_other_copy_Å": "3.02 to 3.19", "mean_bader_charge_e": -0.43, "work_function_eV": 4.0, "largest_move_of_a_slab_atom_Å": 0.16, "the_last_copy_is_bonded": "O to 2 Rh", "the_last_copy's_wavenumbers_cm-1": "147 159 210 221 265 351 957 1096 1113 1382 1410 1429 2899 2988 3024", "structure_Å": "C -1.09 6.59 2.86; O -1.30 5.89 1.64; C 4.30 2.90 2.84; O 3.37 3.06 1.78; C 2.67 6.00 3.13; O 1.93 6.22 1.95; C 7.75 3.41 2.85; O 7.23 2.75 1.70; C 2.40 0.27 2.93; O 1.72 0.49 1.70; C 6.07 6.55 2.97; O 5.46 5.71 2.02; C 0.41 3.33 2.85; O 0.07 3.15 1.48; C 9.56 0.29 2.90; O 9.26 -0.79 2.06; C 6.27 -0.06 2.93; O 5.68 -0.03 1.63"}}, {"copies": 10, "per_nm²": 9.9, "each_further_copy_eV": {"rev-vdW-DF2": 3.16, "r²SCAN+rVV10": 2.91, "optB88-vdW": 3.15, "RPBE": 4.99, "range": "2.08 eV, 59% of their mean size (0.25 eV without RPBE)", "signs": "agree"}, "mean_of_all_copies_eV": {"rev-vdW-DF2": 1.39, "r²SCAN+rVV10": 1.33, "optB88-vdW": 1.29, "RPBE": 2.45}, "in_rev-vdW-DF2": {"copies_by_their_bonds": {"O to 3 Rh": 4, "O to 1 Rh": 3, "O to 2 Rh": 3}, "bonds_to_the_slab_Å": {"O–Rh": "1.99 to 2.27"}, "to_the_nearest_other_copy_Å": "2.73 to 2.95", "mean_bader_charge_e": -0.44, "work_function_eV": 3.79, "largest_move_of_a_slab_atom_Å": 0.17, "the_last_copy_is_bonded": "O to 3 Rh", "the_last_copy's_wavenumbers_cm-1": "257 261 298 341 381 411 951 1088 1101 1347 1431 1445 3017 3097 3140", "structure_Å": "C -1.04 8.42 3.29; O -1.47 9.07 2.13; C -1.35 2.28 2.78; O -0.49 2.79 1.76; C 2.85 2.87 2.94; O 2.80 3.17 1.55; C 3.66 7.84 3.06; O 3.63 8.76 2.01; C 1.58 5.60 2.80; O 1.52 6.51 1.72; C -1.45 5.19 2.93; O -1.42 5.46 1.53; C 5.70 3.77 2.78; O 6.86 3.87 2.01; C 6.62 0.84 2.87; O 6.70 0.86 1.44; C -4.03 6.78 2.72; O -4.85 7.25 1.67; C 1.09 0.46 2.81; O 1.29 0.68 1.41"}}, {"copies": 12, "per_nm²": 11.9, "each_further_copy_eV": {"rev-vdW-DF2": 3.91, "r²SCAN+rVV10": 3.95, "optB88-vdW": 3.86, "RPBE": 5.35, "range": "1.49 eV, 35% of their mean size (0.09 eV without RPBE)", "signs": "agree"}, "mean_of_all_copies_eV": {"rev-vdW-DF2": 1.81, "r²SCAN+rVV10": 1.77, "optB88-vdW": 1.72, "RPBE": 2.93}, "in_rev-vdW-DF2": {"copies_by_their_bonds": {"O to 3 Rh": 4, "O to 1 Rh": 4, "O to 2 Rh": 4}, "bonds_to_the_slab_Å": {"O–Rh": "2.06 to 2.17"}, "to_the_nearest_other_copy_Å": "2.74 to 2.78", "mean_bader_charge_e": -0.42, "work_function_eV": 3.92, "largest_move_of_a_slab_atom_Å": 0.11, "the_last_copy_is_bonded": "O to 3 Rh", "the_last_copy's_wavenumbers_cm-1": "214 251 268 298 355 381 959 1085 1093 1387 1424 1436 3033 3103 3171", "structure_Å": "C 1.40 6.87 2.91; O 1.37 7.06 1.50; C 6.80 3.80 3.50; O 6.78 4.25 2.17; C 1.46 3.87 3.48; O 1.05 3.66 2.16; C 6.75 0.50 2.58; O 6.76 1.56 1.65; C -1.34 5.17 2.58; O -1.32 6.23 1.65; C 1.61 0.89 2.57; O 0.68 0.37 1.65; C 9.48 2.20 2.91; O 9.45 2.39 1.50; C -1.28 8.47 3.50; O -1.31 8.91 2.17; C -3.90 7.02 2.91; O -4.08 6.95 1.50; C 4.30 5.55 2.57; O 3.37 5.04 1.65; C 4.15 8.54 3.48; O 3.74 8.33 2.16; C 4.18 2.35 2.91; O 4.00 2.28 1.50"}}], "denser_layers": "With 13 copies PET-MAD's relaxations left no such layer: a copy rose out of contact with the slab (17 starts); two copies came within bonding distance (15 starts). DFT didn't try that count. So the last row is where the search ended, and a real layer may saturate before or after it.", "lower_structures": ["In rev-vdW-DF2, with 12 in the cell, a start in which a copy rose out of contact with the slab ended 0.88 eV a cell lower, so that layer is at best metastable."], "whether_the_methods_agree_on_further_copies": {"margin_eV": 0.05, "on_each_member's_sign": {"agree": 10, "disagree": 0}, "on_each_pair's_order": {"agree": 41, "disagree": 1, "too_close_to_tell": 3}}, "run_times": ["a search for a fragment's layers with the learned potential PET-MAD (144 atoms): 3,739 s on 16 vCPUs (AMD EPYC).", "anneals by molecular dynamics, and relaxations with a learned potential, and not DFT, 10 runs (69 to 124 atoms): 58 to 137 s each on one shared H100.", "relaxations with a learned potential, and not DFT, 10 runs (69 to 124 atoms): 1 to 3 s each on one shared H100.", "rev-vdW-DF2 relaxation of a slab in our DFT code, 43 runs (64 to 124 atoms): 27 to 306 s each on 16 vCPUs (AMD EPYC).", "rev-vdW-DF2 single point on a slab in our DFT code, with a search for lower electronic states, 12 runs (64 to 124 atoms): 18 to 332 s each on 16 vCPUs (AMD EPYC).", "r²SCAN+rVV10 single point on a slab in our DFT code, with a search for lower electronic states, 11 runs (64 to 124 atoms): 101 to 159 s each on 16 vCPUs (AMD EPYC).", "optB88-vdW single point on a slab in our DFT code, with a search for lower electronic states, 11 runs (64 to 124 atoms): 40 to 81 s each on 16 vCPUs (AMD EPYC).", "RPBE single point on a slab in our DFT code, with a search for lower electronic states, 11 runs (64 to 124 atoms): 29 to 51 s each on 16 vCPUs (AMD EPYC).", "rev-vdW-DF2 force constants of an adsorbate by finite differences in our DFT code, 10 runs (69 to 124 atoms): 390 to 592 s each on 16 vCPUs (AMD EPYC)."]}